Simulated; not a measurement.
{"formula": "Cs3Ag2ScCl8", "space_group": "P-3m1", "property": "relaxed structure and formation energy", "method": {"name": "r²SCAN+rVV10", "program": "dft"}, "notes": ["A learned potential took the relaxation's first steps, and DFT finished it. No distortion of lower symmetry was looked for, except any that an order of spins or orbitals brings, so the crystal may be unstable against one.", "The hull is built from a list of measured and predicted phases of these elements, in the same method. Most of those were relaxed by a learned potential and then loosely by DFT, which in a few left the potential's cell as it was.", "In our tests the cohesive energies of 22 transition metals missed by 0.4 eV per atom on average, and a compound carries its elements' errors in proportion.", "A label such as Cs1 counts that element's sites, in the structure's order.", "The formation energy is relative to bcc Cs, fcc Ag, hcp Sc (ferromagnetic in r²SCAN+rVV10, unlike the real metal; the moments lower that metal by about 40 meV per Sc atom) and Cl₂ molecules.", "Our list of phases has no other structure of this formula, so none was compared.", "r²SCAN+rVV10 puts Cu's and Ag's filled d levels too high, so such a compound's gap is typically 1 to 2 eV too narrow, and can close."], "structure": {"cell": {"a": 7.162, "c": 9.923}, "sites": [["Cs", "1a", 0, 0, 0], ["Cs", "2d", "1/3", "2/3", 0.3695], ["Ag", "2d", "1/3", "2/3", 0.8059], ["Sc", "1b", 0, 0, 0.5], ["Cl", "2d", "1/3", "2/3", 0.0459], ["Cl", "6i", 0.1601, 0.8399, 0.6503]], "relaxed_in": "r²SCAN+rVV10", "before_relaxation": {"source": "a calculated one from the Alexandria database", "space_group": "P-3m1", "cell": {"a": 7.402, "c": 10.074}, "sites": [["Cs", "1a", 0, 0, 0], ["Cs", "2d", "1/3", "2/3", 0.3611], ["Ag", "2d", "1/3", "2/3", 0.7954], ["Sc", "1b", 0, 0, 0.5], ["Cl", "2d", "1/3", "2/3", 0.0344], ["Cl", "6i", 0.1579, 0.8421, 0.6472]]}}, "values": {"formation_energy_eV_per_atom": -1.905, "energy_above_hull_meV_per_atom": 82, "cohesive_energy_eV_per_atom": 3.57, "band_gap_eV": 3.42, "gap_is_direct": true, "least_direct_gap_eV": 3.42, "density_g_per_cm3": 3.55, "volume_Å3_per_atom": 31.49, "magnetic_order": "none", "dimensions_of_bonding": 3, "is_polar": false, "nearest_neighbours_Å": {"Ag–Cl": 2.38, "Sc–Cl": 2.48, "Cs–Cl": 3.21}, "neighbours": {"Cs1": "12 Cl (6 at 4.00 and 6 at 4.16 Å) [distorted CsCl₁₂ icosahedron]", "Cs2": "10 Cl (1 at 3.21, 3 at 3.52 and 6 at 3.59 Å)", "Ag": "4 Cl (1 at 2.38 and 3 at 2.65 Å) [AgCl₄, with angles of 89 and 126°]", "Sc": "6 Cl at 2.48 Å [ScCl₆ octahedron]", "Cl1": "1 Ag at 2.38 Å and 4 Cs (1 at 3.21 and 3 at 4.16 Å)", "Cl2": "1 Sc at 2.48 Å, 1 Ag at 2.65 Å (Sc–Cl–Ag 179°) and 4 Cs (1 at 3.52, 2 at 3.59 and 1 at 4.00 Å)"}, "lowest_mixture_of_other_formulas": [{"formula": "Cs2AgScCl6", "space_group": "Fm-3m", "share_of_atoms": 0.714, "formation_energy_eV_per_atom": -2.174, "structure_is_from": "the Materials Project"}, {"formula": "CsAgCl2", "space_group": "Cmcm", "share_of_atoms": 0.286, "formation_energy_eV_per_atom": -1.518, "structure_is_from": "the Materials Project"}], "energy_above_that_mixture_meV_per_atom": 82}, "notes_on_the_results": {"notes": ["Through its 4 Cl, Ag shares corners with 3 Sc. Through its 6 Cl, Sc shares corners with 6 Ag. That count leaves out Cs.", "No moments survive from a start with parallel spins.", "The band gap is direct, at M. The conduction bands are as low at L, to within 0.01 eV."], "on_the_method": {"known_error": "On compounds with a large volume per atom in our tests, it missed measured formation enthalpies by 0.06 eV per atom and volumes by 1.7% on average. Its competing phases and elements may have used any of our builds. Put on one zero, their energies agreed within 0.13 meV per atom in nine of ten, but about one magnetic run in fifty ended in another state."}}, "run_times": {"relaxation_and_ground_state": ["The learned potential PET-MAD, first guess at the structure, which DFT may not use (14 atoms): 13 s on 4 vCPUs (Intel Xeon).", "r²SCAN+rVV10 single point (14 atoms, 36 k-points, spin-polarised): 29 s on 4 vCPUs (Intel Xeon).", "r²SCAN+rVV10 relaxation, 2 runs (14 atoms): 8 s (36 k-points, 6 steps) and 13 s (108 k-points, 2 steps) on 16 vCPUs (Intel Xeon).", "r²SCAN+rVV10 single point with band energies, 2 runs (14 atoms, 36 k-points): 9 s (bands at 26 k-points) and 12 s (bands at 30 k-points) on 16 vCPUs (Intel Xeon).", "Together these used 14 vCPU-minutes."]}}